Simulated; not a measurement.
{"formula": "ScMn3Si2", "space_group": "P6/mmm", "property": "plasma frequency and Fermi velocity", "method": {"name": "r²SCAN", "program": "The DFT code and BoltzTraP2 26.3.1", "known_error": "In our tests on 28 metals, its plasma frequencies missed the measured ones by 13% in the median and were mostly too high, most of all in the magnets Fe and FeSn, at 1.7 and 2.6 times the measured."}, "notes": ["BoltzTraP2 interpolated the bands from 210 irreducible k-points. The sums over the Fermi surface are at 300 K, without spin–orbit coupling. The plasma frequency is Drude's, unscreened. All electrons are taken to have one mean free path λ, which isn't calculated. Correlations that make electrons heavier are left out.", "These are the figures of the magnetic order that is given, and can change much with that order.", "The remaining notes are on the crystal's structure and ground state.", "r²SCAN can give a metal moments that are too large, or that the real one lacks, and can choose the wrong order."], "caution": "The crystal's structure or ground state is in some doubt; see the notes after the results.", "structure": {"cell": {"a": 5.167, "c": 3.818}, "sites": [["Sc", "1a", 0, 0, 0], ["Mn", "3g", 0.5, 0, 0.5], ["Si", "2c", "1/3", "2/3", 0]], "relaxed_in": "r²SCAN", "starting_structure": "a calculated one from the Alexandria database"}, "values": {"plasma_frequency_eV": 2.65, "rms_fermi_velocity_1e5_m_per_s": 3.03, "resistivity_times_mean_free_path_1e-16_ohm_m2": 22.6, "lowest_plasma_frequency_eV": 1.6, "highest_plasma_frequency_eV": 3.99, "resistivity_times_mean_free_path_along_best_axis_1e-16_ohm_m2": 10.4, "resistivity_times_mean_free_path_along_worst_axis_1e-16_ohm_m2": 54.4}, "ground_state": {"method": "r²SCAN", "program": "dft", "energy_above_hull_meV_per_atom": 89, "magnetic_order": "antiferromagnetic"}, "notes_on_the_results": {"notes": ["The plasma frequency is 1.60 eV in the ab plane and 3.99 along c, with a root mean square of 2.65. On their own k-mesh, these sums have 0.43 states per eV and atom at the Fermi level.", "The resistivity times λ is 54.4 × 10⁻¹⁶ Ω m² in the ab plane and 10.4 along c, with a harmonic mean of 22.6.", "The remaining notes are on the crystal's structure and ground state.", "A non-collinear magnetic order, of which none was calculated, is likely to be lower.", "In its magnetic order, a distortion strains the crystal by up to 0.8% and shifts atoms by up to 0.08 Å, which is averaged out in the structure that is given."]}, "run_times": {"this_property": ["r²SCAN single point with band energies, 3 runs (12 atoms, 504 k-points, spin-polarised): from 16 s (bands at 88 k-points) to 59 s (bands at 320 k-points) on 16 vCPUs (AMD EPYC), summing to 1.8 min.", "BoltzTraP2, band interpolation and Boltzmann transport, 2 runs (12 atoms, 12 bands): 3 s (88 irreducible k-points) and 4 s (210 irreducible k-points) on 4 vCPUs (AMD EPYC).", "Together these used 29 vCPU-minutes."]}}